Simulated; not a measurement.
{"fragment": "CH3O", "formula": "CH3O", "face": "ScSi(010)", "about": "Part of a network of reactions for the thermal atomic layer deposition of ScSi on itself. The slab was cut from the crystal at rev-vdW-DF2's lattice (a = 3.975, b = 9.870, c = 3.658 Å), and is 7.6 Å thick, with its lowest 50% of atoms held and Sc and Si outermost. In rev-vdW-DF2 it had the lowest surface energy of 26 endings of 9 low-index faces that aren't polar, each in its smallest cell, at chemical potentials midway between those of the film's equilibria with its two neighbouring solids. In rev-vdW-DF2's tests of this slab with Cl, CO and an adatom, a finer k-mesh than the energies' moved an energy of adsorption by up to 0.01 eV (0.6%), a wider cell (where the site was the same) by 0.007 eV (0.3%), and more held layers by 0.02 eV (1.1%), where the percentages are of those energies' mean size. Its low work function can bring the program's warning of density in the vacuum, but 7.5 Å more vacuum moved the energies of HN(CH₃)₂, CH₃ and Br by at most 0.001 eV (0.1% of their binding).", "method": "Plane-wave PAW DFT. rev-vdW-DF2 made the structures and vibrations, from starts that learned potentials proposed, and r²SCAN+rVV10, optB88-vdW and RPBE are single points on those structures. optB88-vdW is close kin to rev-vdW-DF2, so their agreement shows little, and RPBE has no dispersion, so it binds large fragments too weakly. A star marks what is adsorbed. Each fragment is alone in its cell on a clean face, where a film that grows is crowded and rough. Energies are electronic, with no zero-point energy unless they say so. The slab is Sc32Si32, with its lowest 32 atoms held, in a cell of 1.16 nm² by 25 Å, with a dipole correction. Its k-mesh is 2×2 shifted for structures and 3×3 for energies, which are extrapolated from a Gaussian smearing of 0.2 eV. Each energy had a search for lower electronic states. rev-vdW-DF2's also tested for a magnet, and the other methods have spin only where it found one. Free molecules and solids were relaxed in rev-vdW-DF2 too, in cells and meshes of their own, and each method has one cutoff for them and the slab. Atoms count as bonded within 1.22 times the sum of their covalent radii plus 0.1 Å, and hollows of different stacking aren't told apart. Wavenumbers are with the slab held still, so by the reduced mass the stretch of a bond to one of its atoms is too low, by up to about half where that atom is much the lighter.", "search": "The learned potential PET-MAD relaxed 40 starts, which were made by docking it at random sites. It then tried 16 changes to the lowest. Another learned potential relaxed 96 more starts. DFT relaxed 5 of the proposed structures.", "known_errors": ["Against 9 binding energies of H, O and small molecules on Ru, Rh and Ir, derived from measurements, the mean absolute error was 0.33 eV (29% of the mean size) in rev-vdW-DF2, 0.49 (43%) in r²SCAN+rVV10, 0.33 (29%) in optB88-vdW and 0.29 (25%) in RPBE. In rev-vdW-DF2, all of them were too strong. RPBE's error is mostly that of NH₃ and two alkanes, which it binds too weakly or not at all. In rev-vdW-DF2, 7 differences between them of over 0.2 eV (0.61 on average) were 25% off, and 100% had the right sign. So rev-vdW-DF2 missed our pass mark (0.2 eV and 25%, with differences under 50% off and 85% right in sign). Trends between faces are barely tested. No measured case had a halogen, a precursor or a large ligand, or was on Mo or a compound.", "A random 75 early fragments were searched again, about three times as hard and from another seed. In rev-vdW-DF2 that found a state over 0.1 eV lower (3% of a mean formation energy) in 6 of them, by at most 0.8 eV. The larger ones among them had had about 50 to 65 starts on PET-MAD, where later ones have 112."], "formation_energy_eV": {"reaction": "CH4(g) + H2O(g) → CH3O* + 1.5 H2(g)", "rev-vdW-DF2": -0.69, "r²SCAN+rVV10": -0.64, "optB88-vdW": -0.84, "RPBE": -0.1, "range": "0.74 eV, 130% of their mean size (0.20 eV without RPBE)", "signs": "agree"}, "in_rev-vdW-DF2": {"bonded": "O to 2 Sc", "bonds_to_the_slab_Å": {"O5–Sc(s)": [2.17, 2.18]}, "own_bonds_Å": {"C1–H2": 1.11, "C1–H3": 1.1, "C1–H4": 1.1, "C1–O5": 1.42}, "bader_charge_e": -0.77, "bader_charges_e": {"C1": 0.5, "H2": -0.03, "H3": -0.01, "H4": -0.01, "O5": -1.21}, "work_function_eV": {"clean": 2.93, "with_it": 2.93}, "d_band_centre_of_the_bonded_atoms_when_clean_eV": 1.38, "largest_move_of_a_slab_atom_Å": 0.3, "wavenumbers_cm-1": "56 98 105 215 224 293 1013 1121 1144 1405 1434 1444 2822 2905 2931", "poses_and_their_eV_above_it_on_the_structures_mesh": [["O to 2 Sc", 0.0], ["C to 1 Sc; O to 1 Sc", 0.05], ["O to 1 Sc", 0.06]], "structure_Å": "C1 0.00 0.00 2.81; H2 -0.80 0.72 2.54; H3 -0.44 -0.79 3.45; H4 0.74 0.54 3.43; O5 0.60 -0.56 1.66; Sc(s) 1.71 0.60 0.18; Sc(s) -0.46 -1.76 0.18"}, "run_times": ["a search for a fragment's poses with the learned potential PET-MAD (69 atoms): 115 s on 16 vCPUs (Intel Xeon).", "relaxations with a learned potential, and not DFT (69 atoms): 6 s on one shared H100.", "rev-vdW-DF2 relaxation of a slab, 6 runs (64 to 69 atoms): 62 to 260 s each on 16 vCPUs (AMD EPYC, Intel Xeon).", "rev-vdW-DF2 single point on a slab, with a search for lower electronic states, 3 runs (64 to 69 atoms): 26 to 415 s each on 16 vCPUs (AMD EPYC, Intel Xeon).", "r²SCAN+rVV10 single point on a slab, with a search for lower electronic states, 2 runs (64 to 69 atoms): 99 to 126 s each on 16 vCPUs (AMD EPYC).", "optB88-vdW single point on a slab, with a search for lower electronic states, 2 runs (64 to 69 atoms): 34 to 84 s each on 16 vCPUs (AMD EPYC, Intel Xeon).", "RPBE single point on a slab, with a search for lower electronic states, 2 runs (64 to 69 atoms): 48 to 79 s each on 16 vCPUs (Intel Xeon).", "rev-vdW-DF2 force constants of an adsorbate by finite differences in the DFT code (69 atoms): 644 s on 16 vCPUs (Intel Xeon)."]}